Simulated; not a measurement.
{"formula": "CuNiSbS3", "space_group": "P2_12_12_1", "property": "point defect", "of": {"defect": "Sn on Sb's site"}, "method": {"name": "r²SCAN supercell at one k-point, searched from several starting structures in PBEsol, corrected for its size, and set against HSE06's band edges", "program": "VASP 6.6.1, with our DFT code for the band edges and the permittivity, and pydefect 0.10.1 for the correction", "known_error": "Twenty donors' levels were 0.15 eV from measured ones on average, but the seven deeper than 0.1 eV were 0.4 off and the worst 1.4; formation energies were 0.5 eV off for Schottky and Frenkel pairs, nearly all in halides, and a like calculation of neutral oxygen vacancies was 0.8 eV off."}, "notes": ["Charges from +1 to −1 were calculated, in a supercell of 96 atoms whose images lie 12.3 Å apart. There, at one mean-value k-point, away from Γ, VASP relaxed eight defect structures with PBEsol, and then, with r²SCAN, the best at each charge that the defect held. A relaxation stops, often at its first step in the second functional, once it is predicted to gain under 4 meV more in the first or 8 meV in the second, and that gain is counted. One that runs out of steps may have up to 50 meV left. The size correction (after Kumagai and Oba) uses a static permittivity of 22 to 29 by axis, from our DFT code's perturbation theory with r²SCAN. That functional gives this crystal a direct gap of only 0.50 eV, so the permittivity is a rough one, from a coarse k-mesh that avoids the points of high symmetry.", "This method has missed carriers that trap themselves on low-spin Co in its oxides, so it may miss one on Ni here, and a level near a band edge may in truth be deeper.", "Only the nearest neighbours are listed, so longer bonds may be left out.", "The remaining notes are on the crystal's structure and ground state.", "r²SCAN puts Cu's and Ag's filled d levels too high, so such a compound's gap is typically 0.6 to 1.1 eV too narrow, and can close."], "caution": "Some of these results are doubtful; see the notes after them.", "structure": {"cell": {"a": 4.907, "b": 7.44, "c": 12.326}, "sites": [["Cu", "4a", 0.0201, 0.1209, 0.4366], ["Ni", "4a", 0.0081, 0.6291, 0.7488], ["Sb", "4a", 0.0458, 0.1275, 0.1331], ["S", "4a", 0.2146, 0.1253, 0.9094], ["S", "4a", 0.223, 0.6296, 0.9075], ["S", "4a", 0.2191, 0.3768, 0.7045]], "relaxed_in": "r²SCAN", "starting_structure": "a calculated one from the Materials Project"}, "values": {"host_band_gap_eV": 1.42, "stable_charges": [0, -1], "transition_levels": [{"charges": "0/-1", "above_valence_band_eV": 0.16, "below_conduction_band_eV": 1.26}], "formation_energy_with_fermi_level_at_valence_band_top_eV": {"0": 1.11, "-1": 1.27}, "formation_energy_with_fermi_level_in_mid_gap_eV": 0.56, "growth_for_these_energies": {"favours_the_defect": "most", "chemical_potentials_from_elements_at_0_K_eV": {"Sn": -0.66, "Sb": -0.08}, "in_equilibrium_with": ["solid NiSbS from the Materials Project", "solid NiS", "solid Cu₃SnS₄ from Alexandria", "solid Cu₂NiSn₃S₈ from the Materials Project"]}, "unpaired_electrons": {"0": 1, "-1": 0}}, "ground_state": {"method": "r²SCAN", "program": "our DFT code", "energy_above_hull_meV_per_atom": 0, "magnetic_order": "none"}, "notes_on_the_results": {"notes": ["Aligned by the mean electrostatic potential, HSE06's valence-band top lies 0.59 eV below r²SCAN's, and its conduction-band bottom 0.35 eV above r²SCAN's, whose gap is 0.48 eV with the supercell's settings. These values leave out spin–orbit coupling, which narrows the ground state's gap by 0.02 eV. Unless it is said below, a deep level stays put while those edges move, so its depth changes by that edge's shift.", "At a charge of 0 the hole has a wide orbital made of the band's own states, so that hole's energy is counted from the valence-band top, and moves with it from r²SCAN to HSE06.", "At a charge of −1, it has 4 S at 2.61 to 2.95 Å and 1 Ni at 3.08 Å, where Sb had 4 S at 2.51 to 2.88 Å and 1 Ni at 3.18 Å. At a charge of 0, with one unpaired electron and 40% of the atoms' spin on two Ni and one Sn, it has 4 S at 2.59 to 2.92 Å and 1 Ni at 3.06 Å, where Sb had 4 S at 2.51 to 2.88 Å and 1 Ni at 3.18 Å.", "The following capture's numbers are only for information, and aren't settled, since a carrier has a wide orbital, which so small a cell confines. At a charge of 0 the defect can capture an electron from the conduction-band bottom, which frees 1.26 eV. The atoms then move, by 1.1 amu^½ Å in mass-weighted distance, and give 0.04 eV to phonons, so the emission peaks at 1.22 eV. Of that relaxation, 0.02 eV is the correction for the cell's size, mostly for the ions' polarisation beyond it. The motion and its forces are only those within the cell. They relax too little within the cell for the phonons' energy to be told from noise, but by a classical estimate the band is 0.11 eV wide at half its height at 300 K. As it came, that energy is 23 meV, for a Huang–Rhys factor of 1.9, which is only for information. The two states' parabolas cross 8.4 eV up, which is the classical barrier to capture without light. Any error in HSE06's gap passes into these energies.", "With the Fermi level at the valence-band top, the formation energy is 1.15 eV at a charge of +1. By these runs that charge is never stable, and in a larger cell the defect may not keep it.", "With the Fermi level less than 0.15 eV below the conduction-band bottom its energy is below zero, so it would form until it had pushed the Fermi level back."]}, "run_times": {"this_property": ["Our DFT code, r²SCAN single point (24 atoms, 24 k-points): 29 s on 4 vCPUs (AMD EPYC).", "Our DFT code, HSE06 single point with band energies (24 atoms, 54 k-points, bands at 5 k-points): 7.3 min on 32 vCPUs (AMD EPYC).", "Our DFT code, r²SCAN single point with band energies (24 atoms, 48 k-points, bands at 4 k-points): 46 s on 4 vCPUs (AMD EPYC).", "Our DFT code, r²SCAN DFPT permittivity and Born charges with their ground state (24 atoms, 30 k-points): 20 min on 16 vCPUs (AMD EPYC).", "Our DFT code, r²SCAN DFPT Γ-point phonons with their ground state (24 atoms, 30 k-points): 3.2 h on 16 vCPUs (AMD EPYC).", "pydefect, finite-size charge corrections, 10 runs: 2 to 4 s each on 4 vCPUs (AMD EPYC), summing to 28 s.", "Its runs, timed or not, include those on the perfect crystal, and any on an element, but not those behind its hull of competing phases."]}}